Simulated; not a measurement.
{"formula": "LiRuCl6", "space_group": "C2/m", "property": "Bader charges", "method": {"name": "r²SCAN+rVV10, with Bader's analysis of the density", "program": "our DFT code", "known_error": "In our tests on over 100 crystals, our DFT code's and VASP's mean charges of an element differed by 0.01 e in the median, and by about 0.3 e at most, in perchlorates, where our DFT code's match a calculation with all the electrons."}, "notes": ["Sites are numbered by element in the order of the structure's list, and are given only where an element's atoms differ by 0.05 e or more.", "A Bader charge is not an oxidation state: in a salt it's usually smaller, and in an alloy it also counts how the atoms share the space.", "Our own script averages the atoms' charges, and gives any maximum of the density on a bond between two like atoms of a non-metal or metalloid to those atoms.", "The remaining notes are on the crystal's structure and ground state.", "Without a U, the gap in r²SCAN+rVV10 of a compound with moments on an open d shell can be several times too narrow.", "r²SCAN+rVV10 can choose the wrong magnetic order, or give one to a crystal that really has none."], "caution": "The crystal's structure or ground state is in some doubt; see the notes after the results.", "values": {"mean_charges_e": {"Li": 0.91, "Ru": 1.57, "Cl": -0.41}, "charges_of_unlike_sites_e": {"Cl1": -0.38, "Cl2": -0.43}, "mean_basin_volumes_Å3": {"Li": 3.6, "Ru": 11.8, "Cl": 27.4}}, "structure": {"cell": {"a": 6.11, "b": 10.431, "c": 6.034, "beta": 110.7}, "sites": [["Li", "2a", 0, 0, 0], ["Ru", "2d", 0, 0.5, 0.5], ["Cl", "4i", 0.2683, 0, 0.7252], ["Cl", "8j", 0.2333, 0.3432, 0.7415]], "relaxed_in": "r²SCAN+rVV10", "starting_structure": "a calculated one from the Alexandria database"}, "ground_state": {"method": "r²SCAN+rVV10", "program": "our DFT code", "energy_above_hull_meV_per_atom": 25, "magnetic_order": "antiferromagnetic"}, "notes_on_the_results": {"notes": ["The remaining notes are on the crystal's structure and ground state.", "In its magnetic order, a distortion strains the crystal by up to 0.2% and shifts atoms by up to 0.01 Å, which is averaged out in the structure that is given.", "The ground state leaves out spin–orbit coupling, which is strong on Ru, and can change or remove the moments, and with them the order and any gap."]}, "run_times": {"this_property": ["Our DFT code, r²SCAN+rVV10 single point with Bader charges (16 atoms, 108 k-points, spin-polarised): 33 s on 16 vCPUs (Intel Xeon)."]}}